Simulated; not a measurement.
{"subject": "A step of wet etching: the Ge–H bond of GeH(SiH₃)(OH)–H, attacked in water by HF, with 3 further water molecules", "context": "The cluster is a free molecule that stands for one site of SiGe, with no lattice to hold it. The etchant is met in dilute HF. Clusters and etchants are crossed systematically, so this needn't be a workable etch, and one step's rate isn't a film's etch rate.", "cluster_smiles": "[OH][GeH:1]([SiH3])[H:2]", "etchant_smiles": "[FH:3]", "numbered_atoms": "1 is the centre, 2 leaves it, and 3 or an atom like it attacks. Protons on N, O, S and halogens are free to move, so the names are of the starting forms.", "total_charge": 0, "method": {"search": "A learned potential (OrbMol-v2), with a correction for the solvent that we fitted to DFT, searched at random for the complexes, intermediates and saddles, with protons passing directly or by way of the other molecules. It kept only paths on which the named etchant breaks the named bond, though a water may bind the centre too, and which leave the cluster's other bonds whole. So an attack by another of the molecules, on another bond or on a capping group may be faster. Most of that search ran on a quicker network that we taught to copy the potential, which then refined the lowest. All structures are closed shells, so no path by way of radicals, or of the solid's own electrons and holes, was searched.", "structures_and_vibrations": "B3LYP-D4 in PySCF, in a C-PCM continuum of water with SMD's radii (but at least 2 Å for metals), then converged the lowest candidates, followed each saddle downhill to both its ends by relaxations in short steps, and gave the vibrations, by differences of its forces. Its basis is def2-SVP on H to F, and def2-TZVP on heavier atoms without the main groups' f functions, with diffuse functions on N, chalcogens and halogens. Every structure, vibration and energy here is from DFT or beyond. ", "energies": "Final energies are single points by PySCF, in the def2-TZVPD basis with density fitting, in SMD's continuum of water at 25 °C, with SMD18's radii for Br and I and at least 2 Å for each metal. Elements past Kr have def2's scalar-relativistic core potentials, and there is no other relativity, no spin–orbit coupling and no counterpoise correction. The second continuum is C-PCM, with 1.2 times the van der Waals radii (1.32 Å for H, and at least 2.4 Å for metals) and no surface tensions. The values in a vacuum are on the same structures. There most ions with two or more negative charges don't bind their last electrons, which only the basis holds in. CCSD(T) is a composite estimate of its basis limit in a vacuum, with ωB97M-V's solvation energy added: Hartree–Fock in quadruple zeta, MP2's correlation extrapolated from triple and quadruple zeta (both by PySCF), and Psi4's DLPNO-CCSD(T) less its local MP2 in triple zeta, with its normal cut-offs, but for a tight one on pairs and looser ones on triples. The bases are jun-cc-pV(n+d)Z for H, B to F and Al to Cl, cc-pwCVnZ for the d block, and aug-cc-pwCVnZ less its highest diffuse shell for the heavier p block, with core potentials from Cu on. The d block's outer cores and the heavier p block's d shells are correlated, and other cores are frozen. On 14 small reactions of ours, the local approximation was 0.014 eV (0.6% of their mean size) from canonical CCSD(T) on average, and at most 0.04 eV (3%), and bound every complex a little too weakly.", "charges_and_bond_orders": "Charges, Wiberg's bond orders (both in intrinsic atomic orbitals) and frontier levels are ωB97M-V's in SMD. Atoms are numbered by their lines in that point's own structure, and angles are in degrees.", "free_energies": "A free energy adds to each method's energy the zero-point and thermal terms of a rigid rotor and harmonic oscillator, with Grimme's free-rotor entropy for soft modes, at 1 mol/L. Each state is the lowest arrangement that was found for it, with no symmetry number or entropy of conformers, so values are for one bond. Changes of conformer and of hydrogen bonds, the moves of protons away from an intermediate's centre or within the reactants' and products' complexes, and a metal's uptake of water are all taken to be fast.", "barriers_and_rates": "The barrier is the largest rise in free energy along the path, from the separate reactants, their complex, or any intermediate that is reached before that rise's top. B3LYP-D4, with estimated thermal terms, judges which minima off the path are so reached. But where such a minimum seemed deep enough to raise the barrier, and its way in lay within about 30 kJ/mol of that top, ωB97M-V at 25 °C settles it for all methods. Every method's barrier is along the path that is lowest by ωB97M-V, which needn't be its own lowest. Rates are Eyring's, with no tunnelling or recrossing. The continuum is that of pure water at 25 °C at every temperature, which is a rough stand-in for a hot or concentrated bath, and its own entropy is counted in the energy. Bringing molecules together costs a gas's entropy here, so a barrier from the separate reactants probably grows too fast with temperature, by roughly 15 kJ/mol in 100 K, and these rates give no reliable activation energy."}, "known_errors": "These calculations missed their check against measurements, in every method. On 31 measured rates of molecules in water, ωB97M-V's barriers are 13 kJ/mol (17%) off on average, which is over a hundredfold in rate. It orders 49 of 53 clearly different pairs of molecules' rates rightly, but its differences are about as far off as the measured ones are large. Against 19 etch rates of Si, Ge and their compounds, each taken as one site's barrier, it's 27 kJ/mol (30%) off, and orders only 16 of 21 clear pairs rightly, so it doesn't predict selectivities. Its 22 activation energies are 30 kJ/mol (51%) too low on average. No molecule tested an oxidation, fluoride's attack on Si, or any bond of Si or Ge but Si–O, and nothing tested HfO₂, ZrO₂, a low-k film or any III–V compound but AlN. For bonds of Ge, ωB97M-V rightly makes SiGe slower than Si in TMAH, but with a barrier 40 kJ/mol (46%) too high. That of Ge in H₂O₂ is 57 (83%) too high, which wrongly makes it slower than Si there, though it really etches far faster. In our own tests, three new searches in place of the one, with an earlier and less thorough way of following them up, moved 102 barriers by 4 kJ/mol (6%) on average, 13 of them by over 10, and by at most 26. Converging and vibrating the structures again in a triple-zeta basis on every atom moved 21 smaller cases' barriers by 1.2 kJ/mol (1.4%) on average, and by at most 4. The forces leave out the grid's response. Adding it, on a finer grid, moved 34 structures' free energies by 0.3 kJ/mol on average (0.4% of a typical barrier), and by at most 3.", "separate_reactants": {"about": "The zero of every level is the cluster alone at 1 mol/L, and the etchant together with its waters at 1 mol/L, each in the continuum.", "cluster": {"centre": "Ge2", "centre's_charge": 0.67, "centre's_neighbours": [{"atoms": "Ge2–H5", "group": "H, which leaves", "length_ang": 1.544, "bond_order": 0.93, "charge": -0.11}, {"atoms": "Ge2–O1", "group": "OH", "length_ang": 1.836, "bond_order": 0.74, "charge": -0.9, "hydrogen_bonds_accepted": 0, "angle_from_the_leaving_atom": 107}, {"atoms": "Ge2–Si3", "group": "SiH₃", "length_ang": 2.39, "bond_order": 0.98, "charge": 0.43, "angle_from_the_leaving_atom": 114}, {"atoms": "Ge2–H6", "group": "H", "length_ang": 1.544, "bond_order": 0.93, "charge": -0.11, "angle_from_the_leaving_atom": 109}], "highest_filled_eV": -10.157, "lowest_empty_eV": 1.017}, "etchant_with_its_waters": {"molecules": "HF + 3 H₂O", "highest_filled_eV": -11.694}}, "mechanism": "associative: the centre takes a new group, and the bond breaks afterwards", "lowest_path_found": [{"point": "the reactants' complex", "molecules": "GeSiH₆O + HF + 3 H₂O", "free_energy_at_25_C_kJ_per_mol": {"ωB97M-V": 19.7, "PBE0-D3(BJ)": 14.2, "r²SCAN-D4": 14.9, "LC-ωPBE-D3(BJ)": 18.0, "CCSD(T)": 22.4, "ωB97M-V in C-PCM": 19.9}, "energy_without_thermal_terms_by_ωB97M-V_kJ_per_mol": -31.2, "centre": "Ge2", "centre's_charge": 0.65, "centre's_neighbours": [{"atoms": "Ge2–H4", "group": "H, which leaves", "length_ang": 1.536, "bond_order": 0.96, "charge": -0.08}, {"atoms": "Ge2–O1", "group": "OH", "length_ang": 1.857, "bond_order": 0.68, "charge": -0.79, "hydrogen_bonds_accepted": 1, "angle_from_the_leaving_atom": 102}, {"atoms": "Ge2–Si3", "group": "SiH₃", "length_ang": 2.396, "bond_order": 0.97, "charge": 0.42, "angle_from_the_leaving_atom": 115}, {"atoms": "Ge2–H10", "group": "H", "length_ang": 1.539, "bond_order": 0.95, "charge": -0.09, "angle_from_the_leaving_atom": 111}]}, {"point": "saddle 1", "what": "Between the two ends of its descents, Ge2–F5 forms, H9 moves from O8 to O1, H16 moves from O7 to O6, H17 moves from F5 to O7 and H19 moves from O6 to O8.", "unstable_mode_per_cm": "359i", "that_mode_mostly_changes": ["O8–H19", "O6–H19"], "free_energy_at_25_C_kJ_per_mol": {"ωB97M-V": 64.9, "PBE0-D3(BJ)": 61.9, "r²SCAN-D4": 51.5, "LC-ωPBE-D3(BJ)": 63.9, "CCSD(T)": 83.6, "ωB97M-V in C-PCM": 68.7}, "energy_without_thermal_terms_by_ωB97M-V_kJ_per_mol": 12.9, "centre": "Ge2", "centre's_charge": 0.65, "centre's_neighbours": [{"atoms": "Ge2–H4", "group": "H, which leaves", "length_ang": 1.538, "bond_order": 0.93, "charge": -0.12}, {"atoms": "Ge2–O1", "group": "OH", "length_ang": 1.969, "bond_order": 0.52, "charge": -0.88, "hydrogen_bonds_accepted": 1, "angle_from_the_leaving_atom": 95}, {"atoms": "Ge2–Si3", "group": "SiH₃", "length_ang": 2.383, "bond_order": 0.97, "charge": 0.43, "angle_from_the_leaving_atom": 119}, {"atoms": "Ge2–F5", "group": "F", "length_ang": 2.167, "bond_order": 0.25, "charge": -0.7, "hydrogen_bonds_accepted": 1, "angle_from_the_leaving_atom": 84}, {"atoms": "Ge2–H10", "group": "H", "length_ang": 1.534, "bond_order": 0.94, "charge": -0.11, "angle_from_the_leaving_atom": 118}], "other_changing_bonds": [{"atoms": "O1–H9", "length_ang": 1.527, "bond_order": 0.2}, {"atoms": "O6–H16", "length_ang": 1.033, "bond_order": 0.64}, {"atoms": "O6–H19", "length_ang": 1.141, "bond_order": 0.49}, {"atoms": "O7–H16", "length_ang": 1.533, "bond_order": 0.19}, {"atoms": "O8–H9", "length_ang": 1.034, "bond_order": 0.64}, {"atoms": "O8–H19", "length_ang": 1.293, "bond_order": 0.35}]}, {"point": "intermediate 1", "what": "an adduct", "molecules": "GeSiH₇OF + 3 H₂O", "free_energy_at_25_C_kJ_per_mol": {"ωB97M-V": 7.1, "PBE0-D3(BJ)": 15.7, "r²SCAN-D4": 11.3, "LC-ωPBE-D3(BJ)": 12.9, "CCSD(T)": 15.8, "ωB97M-V in C-PCM": 4.6}, "energy_without_thermal_terms_by_ωB97M-V_kJ_per_mol": -48.6, "centre": "Ge2", "centre's_charge": 0.67, "centre's_neighbours": [{"atoms": "Ge2–H4", "group": "H, which leaves", "length_ang": 1.531, "bond_order": 0.94, "charge": -0.09}, {"atoms": "Ge2–O1", "group": "OH₂", "length_ang": 2.434, "bond_order": 0.2, "charge": -0.75, "hydrogen_bonds_accepted": 0, "angle_from_the_leaving_atom": 82}, {"atoms": "Ge2–Si3", "group": "SiH₃", "length_ang": 2.389, "bond_order": 0.98, "charge": 0.43, "angle_from_the_leaving_atom": 122}, {"atoms": "Ge2–F5", "group": "F", "length_ang": 1.902, "bond_order": 0.46, "charge": -0.63, "hydrogen_bonds_accepted": 1, "angle_from_the_leaving_atom": 96}, {"atoms": "Ge2–H10", "group": "H", "length_ang": 1.534, "bond_order": 0.95, "charge": -0.09, "angle_from_the_leaving_atom": 115}]}, {"point": "saddle 2", "what": "Between the two ends of its descents, Ge2–H4 breaks, H14 moves from O6 to O8, H16 moves from O1 to O6, H17 moves from O7 to H4 and H20 moves from O8 to O7.", "unstable_mode_per_cm": "948i", "that_mode_mostly_changes": ["H4–H17", "O7–H17"], "free_energy_at_25_C_kJ_per_mol": {"ωB97M-V": 128.1, "PBE0-D3(BJ)": 118.5, "r²SCAN-D4": 105.4, "LC-ωPBE-D3(BJ)": 130.8, "CCSD(T)": 147.9, "ωB97M-V in C-PCM": 132.2}, "energy_without_thermal_terms_by_ωB97M-V_kJ_per_mol": 83.6, "centre": "Ge2", "centre's_charge": 0.9, "centre's_neighbours": [{"atoms": "Ge2–H4", "group": "H, which leaves", "length_ang": 1.824, "bond_order": 0.43, "charge": -0.28}, {"atoms": "Ge2–O1", "group": "OH", "length_ang": 1.849, "bond_order": 0.68, "charge": -0.84, "hydrogen_bonds_accepted": 1, "angle_from_the_leaving_atom": 88}, {"atoms": "Ge2–Si3", "group": "SiH₃", "length_ang": 2.391, "bond_order": 0.94, "charge": 0.42, "angle_from_the_leaving_atom": 86}, {"atoms": "Ge2–F5", "group": "F", "length_ang": 1.917, "bond_order": 0.42, "charge": -0.69, "hydrogen_bonds_accepted": 0, "angle_from_the_leaving_atom": 174}, {"atoms": "Ge2–H10", "group": "H", "length_ang": 1.539, "bond_order": 0.9, "charge": -0.12, "angle_from_the_leaving_atom": 91}], "other_changing_bonds": [{"atoms": "H4–H17", "length_ang": 1.069, "bond_order": 0.33}, {"atoms": "O7–H17", "length_ang": 1.166, "bond_order": 0.48}, {"atoms": "O7–H20", "length_ang": 1.038, "bond_order": 0.63}, {"atoms": "O8–H20", "length_ang": 1.511, "bond_order": 0.2}]}, {"point": "the products' complex", "molecules": "GeSiH₅OF + H₂ + 3 H₂O", "free_energy_at_25_C_kJ_per_mol": {"ωB97M-V": -10.4, "PBE0-D3(BJ)": -1.4, "r²SCAN-D4": -12.5, "LC-ωPBE-D3(BJ)": -4.1, "CCSD(T)": -6.7, "ωB97M-V in C-PCM": -10.8}, "energy_without_thermal_terms_by_ωB97M-V_kJ_per_mol": -39.2, "centre": "Ge2", "centre's_charge": 1.06, "centre's_neighbours": [{"atoms": "Ge2–H4", "group": "H₂, which leaves", "length_ang": 3.917, "bond_order": 0, "charge": -0.0}, {"atoms": "Ge2–O1", "group": "OH", "length_ang": 1.785, "bond_order": 0.84, "charge": -0.89, "hydrogen_bonds_accepted": 0}, {"atoms": "Ge2–Si3", "group": "SiH₃", "length_ang": 2.401, "bond_order": 0.94, "charge": 0.42}, {"atoms": "Ge2–F5", "group": "F", "length_ang": 1.831, "bond_order": 0.54, "charge": -0.59, "hydrogen_bonds_accepted": 1}, {"atoms": "Ge2–H10", "group": "H", "length_ang": 1.533, "bond_order": 0.93, "charge": -0.08}]}], "barrier": {"at_25_C_kJ_per_mol": {"ωB97M-V": 128.1, "PBE0-D3(BJ)": 118.5, "r²SCAN-D4": 105.4, "LC-ωPBE-D3(BJ)": 130.8, "CCSD(T)": 147.9, "ωB97M-V in C-PCM": 132.2}, "range_over_the_methods_kJ_per_mol": 42.5, "that_range_as_percent_of_ωB97M-V's_barrier": 33, "by_ωB97M-V_it_runs": "from the separate reactants to saddle 2", "its_parts_by_ωB97M-V_kJ_per_mol": {"energy_in_a_vacuum": 121.1, "the_continuum": -37.5, "zero_point_energy": -4.4, "thermal_enthalpy": -0.1, "minus_T_times_entropy": 49.1}, "the_same_rise_by_the_structures'_B3LYP-D4_kJ_per_mol": 126.6}, "rates": [{"celsius": 25, "barrier_by_ωB97M-V_kJ_per_mol": 128.1, "log10_of_the_rate_per_second_with_1_mol_per_L_of_etchant": {"ωB97M-V": -9.7, "PBE0-D3(BJ)": -8.0, "r²SCAN-D4": -5.7, "LC-ωPBE-D3(BJ)": -10.1, "CCSD(T)": -13.1, "ωB97M-V in C-PCM": -10.4}, "log10_of_the_dilute_rate_constant_from_the_separate_reactants_by_ωB97M-V_L_per_mol_s": -9.7}, {"celsius": 80, "barrier_by_ωB97M-V_kJ_per_mol": 137.9, "log10_of_the_rate_per_second_with_1_mol_per_L_of_etchant": {"ωB97M-V": -7.5, "PBE0-D3(BJ)": -6.1, "r²SCAN-D4": -4.2, "LC-ωPBE-D3(BJ)": -7.9, "CCSD(T)": -10.4, "ωB97M-V in C-PCM": -8.1}}], "another_path": {"mechanism": "direct: no adduct of the new group was found to lie on the path", "points": ["the reactants' complex", {"point": "saddle 3", "what": "Between the two ends of its descents, Ge2–F5 forms, Ge2–H4 breaks and H19 moves from O8 to H4.", "unstable_mode_per_cm": "1027i", "that_mode_mostly_changes": ["O8–H19", "H4–H19"], "free_energy_at_25_C_kJ_per_mol": {"ωB97M-V": 128.9, "PBE0-D3(BJ)": 120.1, "r²SCAN-D4": 104.6, "LC-ωPBE-D3(BJ)": 134.1, "CCSD(T)": 147.7, "ωB97M-V in C-PCM": 130.5}, "energy_without_thermal_terms_by_ωB97M-V_kJ_per_mol": 79.0, "centre": "Ge2", "centre's_charge": 0.91, "centre's_neighbours": [{"atoms": "Ge2–H4", "group": "H, which leaves", "length_ang": 1.836, "bond_order": 0.4, "charge": -0.26}, {"atoms": "Ge2–O1", "group": "OH", "length_ang": 1.854, "bond_order": 0.67, "charge": -0.81, "hydrogen_bonds_accepted": 2, "angle_from_the_leaving_atom": 87}, {"atoms": "Ge2–Si3", "group": "SiH₃", "length_ang": 2.388, "bond_order": 0.94, "charge": 0.43, "angle_from_the_leaving_atom": 86}, {"atoms": "Ge2–F5", "group": "F", "length_ang": 1.921, "bond_order": 0.42, "charge": -0.69, "hydrogen_bonds_accepted": 0, "angle_from_the_leaving_atom": 175}, {"atoms": "Ge2–H10", "group": "H", "length_ang": 1.537, "bond_order": 0.9, "charge": -0.1, "angle_from_the_leaving_atom": 89}], "other_changing_bonds": [{"atoms": "H4–H19", "length_ang": 1.026, "bond_order": 0.38}, {"atoms": "O8–H19", "length_ang": 1.213, "bond_order": 0.44}]}, "the products' complex"], "barrier_at_25_C_kJ_per_mol": {"ωB97M-V": 128.9, "PBE0-D3(BJ)": 120.1, "r²SCAN-D4": 104.6, "LC-ωPBE-D3(BJ)": 134.1, "CCSD(T)": 147.7, "ωB97M-V in C-PCM": 130.5}}, "net_reaction": {"about": "That bond's reaction with the neutral reagent, between separate molecules in the continuum with no explicit water, each at 1 mol/L but for water, which is pure. Against eight measured equilibria, ωB97M-V's net reactions are 28 kJ/mol (109%) too favourable for the four in which HF replaces a borate's OH, and 6 (47%) off on average for the rest. Against the NBS tables (Wagman et al., J. Phys. Chem. Ref. Data 11, Suppl. 2, 1982), ωB97M-V in SMD hydrates a lone HF 14 kJ/mol (43%) too weakly, and a water 4 kJ/mol (16%) too strongly, which by itself makes the side with HF too high.", "smiles": "F + [OH][GeH2][SiH3] >> [H][H] + [OH][GeH]([F])[SiH3]", "free_energy_at_25_C_kJ_per_mol": {"ωB97M-V": -51.6, "PBE0-D3(BJ)": -43.9, "r²SCAN-D4": -58.6, "LC-ωPBE-D3(BJ)": -46.9, "CCSD(T)": -44.7, "ωB97M-V in C-PCM": -53.5}, "energy_without_thermal_terms_by_ωB97M-V_kJ_per_mol": -46.9}, "other_saddles_or_held_points": {"about": "These are the structures' own B3LYP-D4 energies, with no thermal terms, above the reactants' complex. None is on the paths above.", "list": [{"between": ["the reactants' complex", "an adduct"], "is_a_saddle": true, "energy_kJ_per_mol": 32.7, "changing_bonds_ang": ["O–H 1.20", "Ge–O 2.49", "F–H 1.33", "O–H 1.22", "O–H 1.08"]}, {"between": ["an adduct", "a side reaction's product"], "is_a_saddle": true, "energy_kJ_per_mol": 32.7, "changing_bonds_ang": ["O–Ge 2.49", "F–H 1.34", "O–H 1.20", "O–H 1.22", "O–H 1.07"]}]}, "starts_in_the_search": 9492, "series": ["Ge(SiH₃)–H, with H or OH on the centre, in which what changes is the number of OH groups on the centre", "GeH(SiH₃)(OH)–H with each etchant"], "structures_ang": {"the separate cluster": ["O 0.934 -1.454 -1.025", "Ge 0.444 0.295 -0.756", "Si -0.856 0.219 1.249", "H 1.469 -1.551 -1.828", "H -0.347 0.748 -2.002", "H 1.740 1.126 -0.638", "H -2.026 -0.675 1.054", "H -1.332 1.587 1.578", "H -0.026 -0.295 2.367"], "the reactants' complex": ["O -0.422 -1.707 0.743", "Ge -2.078 -0.867 0.800", "Si -1.851 1.305 -0.184", "H -2.383 -0.867 2.306", "F 1.263 -0.944 2.235", "O 2.061 1.375 1.053", "O 0.613 -1.613 -1.706", "O 1.881 0.785 -1.617", "H 0.508 -1.287 1.577", "H -3.024 -1.814 0.040", "H -1.398 1.171 -1.590", "H -3.169 1.989 -0.151", "H -0.862 2.100 0.586", "H 1.378 2.032 1.259", "H 2.789 0.745 -1.953", "H 1.779 0.564 1.531", "H -0.039 -1.707 -0.184", "H -0.095 -1.539 -2.364", "H 1.080 -0.736 -1.726", "H 1.970 1.014 -0.657"], "saddle 1": ["O 1.338 -0.242 -1.619", "Ge -0.465 -0.204 -0.828", "Si -1.846 -0.725 -2.698", "H -0.371 1.257 -0.357", "F -2.308 -0.204 0.312", "O 1.286 0.952 2.320", "O -1.173 0.273 2.557", "O 2.706 0.200 0.496", "H 2.206 0.021 -0.392", "H -0.060 -1.312 0.153", "H -2.531 -2.026 -2.474", "H -2.883 0.326 -2.874", "H -1.060 -0.822 -3.956", "H 1.458 0.459 -2.278", "H 1.277 1.924 2.296", "H 0.301 0.640 2.348", "H -1.667 0.067 1.703", "H -1.253 -0.523 3.105", "H 1.906 0.573 1.441", "H 3.137 -0.633 0.745"], "intermediate 1": ["O -2.420 0.139 -0.955", "Ge -0.089 -0.067 -1.625", "Si 0.132 2.008 -0.462", "H -0.207 -1.400 -0.882", "F 1.739 -0.281 -2.104", "O 2.841 -0.860 0.318", "O 0.706 -0.538 2.054", "O -2.015 -0.611 1.611", "H -2.958 -0.515 -1.428", "H -0.665 -0.062 -3.046", "H 1.537 2.178 -0.016", "H -0.212 3.110 -1.398", "H -0.774 2.070 0.708", "H -2.387 -0.176 -0.012", "H 3.160 -1.775 0.322", "H 2.551 -0.695 -0.606", "H 0.939 0.258 2.555", "H 1.445 -0.658 1.408", "H -2.291 -1.514 1.832", "H -1.032 -0.608 1.725"], "saddle 2": ["O 0.703 -1.075 0.904", "Ge 0.380 0.742 1.002", "Si -0.550 1.641 3.013", "H -1.339 0.388 0.505", "F 2.213 0.926 1.535", "O 2.104 -1.589 -1.359", "O -1.889 -0.541 -1.451", "O 0.169 -0.617 -2.953", "H -0.130 -1.556 0.780", "H 0.619 1.504 -0.313", "H -1.191 0.527 3.759", "H -1.596 2.629 2.640", "H 0.461 2.294 3.882", "H 0.923 -0.981 -2.408", "H 2.229 -2.546 -1.451", "H 1.643 -1.466 -0.487", "H -1.588 -0.047 -0.440", "H -2.556 0.035 -1.864", "H 0.451 0.271 -3.223", "H -1.055 -0.540 -2.070"], "the products' complex": ["O 1.447 -1.642 -0.922", "Ge 1.382 -1.507 0.856", "Si 1.700 0.718 1.702", "H -1.513 -1.445 -1.781", "F -0.363 -1.908 1.237", "O 0.870 0.739 -2.066", "O -2.298 0.041 1.011", "O -1.455 1.688 -1.013", "H 1.232 -0.778 -1.366", "H 2.116 -2.734 1.409", "H 3.017 1.203 1.225", "H 1.674 0.653 3.182", "H 0.606 1.574 1.194", "H -2.124 -1.709 -2.150", "H 1.549 1.398 -1.858", "H 0.031 1.100 -1.679", "H -2.301 0.509 1.860", "H -1.636 -0.671 1.120", "H -1.773 1.098 -0.285", "H -2.162 1.673 -1.676"], "saddle 3": ["O 0.545 0.858 0.741", "Ge 1.174 0.499 -0.966", "Si 1.981 -1.707 -1.397", "H -0.494 -0.174 -1.333", "F 2.859 1.251 -0.428", "O -1.894 2.082 0.901", "O -0.728 -1.281 1.893", "O -2.302 -0.364 -0.030", "H -0.998 -1.080 2.802", "H 0.903 1.620 -1.983", "H 1.423 -2.600 -0.350", "H 1.462 -2.132 -2.723", "H 3.463 -1.794 -1.388", "H -1.982 2.804 0.259", "H 1.274 1.261 1.243", "H -2.366 0.585 0.293", "H -0.944 1.806 0.860", "H -0.155 -0.523 1.615", "H -1.339 -0.270 -0.760", "H -1.882 -0.841 0.749"]}, "run_times": ["search by a learned potential (OrbMol-v2) plus a model of solvation, 2 runs (11 to 20 atoms): 238 to 966 s each on 16 vCPUs (AMD EPYC).", "convergence of saddles, with the descents to their ends, by B3LYP-D4 in C-PCM water, in PySCF, 10 runs (20 atoms): 38 to 759 s each on 8 vCPUs (AMD EPYC, Intel Xeon).", "relaxation of the lowest candidates by B3LYP-D4 in C-PCM water, in PySCF, 3 runs (20 atoms): 202 to 235 s each on 8 vCPUs (AMD EPYC).", "vibrations by B3LYP-D4 in C-PCM water, in PySCF, 6 runs (20 atoms): 261 to 377 s each on 16 vCPUs (AMD EPYC).", "def2-TZVPD single points in PySCF, in four functionals in SMD water, and in ωB97M-V also in C-PCM and a vacuum, 13 runs (2 to 20 atoms): 5 to 374 s each on 4 vCPUs (AMD EPYC).", "search by a learned potential (OrbMol-v2) plus a model of solvation, 4 runs (2 to 9 atoms): 11 to 30 s each on 4 vCPUs (AMD EPYC).", "relaxation of the lowest candidates by B3LYP-D4 in C-PCM water, in PySCF, 5 runs (2 to 11 atoms): 12 to 117 s each on 4 vCPUs (AMD EPYC).", "vibrations by B3LYP-D4 in C-PCM water, in PySCF, 5 runs (2 to 11 atoms): 4 to 113 s each on 4 vCPUs (AMD EPYC, Intel Xeon)."]}